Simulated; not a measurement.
{"film": "Ru", "face": "Ru(0001)", "precursor": "Ru(CH2CHCH2)2(cod)", "co_reactants": ["O2", "CH3OH"], "abbreviations": {"cod": "1,5-cyclooctadiene, C8H12"}, "about": "A calculated cycle of thermal atomic layer deposition (ALD), in growth on one face of the film itself, so it says nothing of nucleation on another material. Its values are calculated, and use a measurement only where they say so. The precursor and the process may never have been tried, and volatility wasn't calculated. * marks an adsorbed species, (g) a gas and (s) a solid. Formulas show which atoms are joined, and no multiple bonds.", "caveat": "In rev-vdW-DF2's tests of this slab with Cl, CO and an adatom, a finer k-mesh than the energies' moved an energy of adsorption by up to 0.01 eV (0.5%), a wider cell (where the site was the same) by 0.01 eV (0.6%), and more held layers by 0.07 eV (3.3%), where the percentages are of those energies' mean size.", "series": ["Thermal ALD on Ru(0001) with O2 and then CH3OH, in which the metal's precursor changes", "Thermal ALD on Ru(0001) from Ru(CH2CHCH2)2(cod), in which the co-reactant changes", "Thermal ALD from Ru(CH2CHCH2)2(cod) and O2 and then CH3OH, in which the film or its face changes"], "conditions": "Ru(CH2CHCH2)2(cod) at 10 Pa for 2 s, then O2 at 100 Pa for 10 s, then CH3OH at 100 Pa for 10 s, each followed by 5 s in vacuum.", "method": {"slab": "The slab was cut from the crystal at rev-vdW-DF2's lattice (a = 2.711, c = 4.276 Å), and is 6.4 Å thick, with its lowest 50% of atoms held.", "dft": "Plane-wave PAW DFT in our DFT code. Each adsorbed fragment and each step was calculated alone on a slab about 11 to 14 Å wide. Learned potentials proposed poses and paths, and rev-vdW-DF2 gave the structures and the adsorbates' harmonic vibrations. r²SCAN+rVV10, optB88-vdW and RPBE are single points on those. optB88-vdW is close kin to rev-vdW-DF2, so their agreement shows little. RPBE has no dispersion, and can leave a molecule unbound on those structures, which acts as a false barrier to its landing, so its kinetics means little for bulky precursors.", "network": "The steps were listed by rule: the loss of each ligand, the scissions of small fragments, chosen transfers of H and of ligands, and the ways to volatile products. A step outside that list may be faster. A metal complex or silane that any of our cycles doses is taken only in the pose in which it lands, even where a step makes it on the face. Some have a form that is lower by 0.2 to about 2 eV, so such a step can be far too slow. A larger ligand breaks down only by the one or two routes that a rough search with the learned potential PET-MAD found easiest, and takes H in one order. That choice matters: for one Ru precursor, adding other cycles' carbon fragments cut the growth 7 to 600 times, and the precursor's own deposition thousands of times.", "rates": "Harmonic transition-state theory, on the adsorbates' own modes less a saddle's lowest, with those under 50 cm⁻¹ raised to that, and ideal gases with their full entropy. There's no tunnelling, and equivalent paths count once. Diffusion and a molecule's landing in its adsorbed state are assumed to have no barrier. An atom joins or leaves a solid, with no barrier, as a bare adatom. On a flat face a lone one usually lies well above the solid, so the last ligand may leave more easily at a real step or island. A metal atom can also do so with one of the face's O, as at a kink, and in a further run with one halogen. Either can give etching, which may or may not be real. Where DFT's layers of a compound film's own elements, or of Al or Zn, gather into islands, atoms also pass straight between those and the solids, which can speed etching as well as growth, though a step's values are a lone adatom's. Other atoms first have to leave theirs.", "simulation": "Our own mean-field rate equations, with 15 sites a nm² and nothing fitted to measurements, ran from the clean face for up to 100 cycles. Residues can go on building up for thousands, so even a growth that isn't marked as still changing may later fall, or stop. By-products never return, one with a metal, Si or B but no C or H leaves no faster than its vapour pressure in that functional allows (where it isn't also a reactant, and the calculated solids and 100 Pa of O2 can make it up; RPBE's is often many powers of ten above the others', and can give false etching), and the face keeps its structure. In a cycle, residues stay on top and block the face, and a solid that their chemical potentials favour is only noted. The precursor was also run by itself, on the steps that all its cycles on this face share, and once more with its metal's carbides, nitrides, oxides and phosphides free to grow and one atomic layer of the film within reach. Any carbon of its own can also become graphite, with no barrier, in a third such run, and in no other. In those three its own O, and its N except on a nitride, are crowded as its other fragments are. No other solid has a surface of its own, so the model can miss the growth of an oxide that ends a real window. The cycles ended sooner only where they repeated exactly, or were very slow to integrate. Any others are marked as still changing if their deposit varied by over 5% plus 0.005 atoms a nm² in the last 30, unless they swing. A swing's mean can depend on the time steps. Bare foreign adatoms that are under 1e-20 a site name no solid, unless the face also holds islands of them, or bare carbon chains.", "crowding": "A fragment's binding weakens as in DFT's layers of it, or of one with the same two or more atoms other than H, and steeply beyond the densest, which a small cell can make too sharp for a large ligand. Any other, and NH3, is raised by the layer's spreading pressure times its van der Waals footprint, and if it's volatile by at most its binding. Any attraction in DFT's layers is left out, unless single atoms gather into islands. A gas with a calculated vapour pressure counts as volatile above 1e-4 Pa, a sharp switch that can itself start or stop the growth. Only this cycle's own layers lend their curves, so another cycle on this face may crowd the same fragment differently. A molecule that may lie on top of the layer takes almost no room, so one that evaporates slowly can pile up past a layer. A metal complex's saddle is raised as its reactants are, and any other by the mean of its two sides. There are no hydrogen bonds between unlike species, so NH3 and H2O are hindered too much. In 5678 of our rev-vdW-DF2 calculations of a fragment or a saddle in a layer of another, made after this rule was chosen, the mean rise was 0.52 eV, and 0.80 eV by this rule, whose mean error was 0.50 eV (77% of the rises' mean size). 40% of those layers were of O, CO, Cl or F, and 75% on pure metals. A full layer can jam, since a step's products need their whole size in it, which can give a false lack of growth. Growth can be very sensitive to those sizes: making one residue 7% smaller cut one cycle's a hundredfold, and giving fragments that differ only in H their own sizes, in place of one, moved some onsets by over 200 K, in several functionals alike. The model also assumes that H crowds only H, that bare metal atoms crowd only each other, that a co-reactant's own O, N, halogen, Si, B, Al or Zn species crowd only each other (but for O beside a halide or oxide precursor), and that all the rest crowd each other. In DFT's layers those groups do crowd each other. The assumption stands in for a real layer's defects and for reactions on top of it, so the groups' amounts can add up to more than a real face holds. One further run has a single group. Where a layer was calculated in two cells, and its lone fragment binds more strongly in the wider one than in the narrower, that gain is left out, as is any smaller repulsion."}, "checks_against_measurements": ["This model missed our pass mark against published processes (70% of each outcome right, and temperatures within 50 K, better than guessing their median and 75% in order). So did an earlier version, whose cases guided its changes. It ran at its own doses, on flat faces, and is fitted to no case, but wasn't built blind to any. Growth counted, self-limited or not, at any temperature that the paper tried, unless one foreign solid stayed favoured. The figures are rev-vdW-DF2's. Its new cases are too few for a pass. Of 6 processes that grew the metal, it grew it in 3, but all of those are just old cases with one more dose. In 6 that grew an oxide or a nitride, it grew no metal, but nothing else either. For 7 precursors, its temperatures of decomposition were a mean 219 K from the published ones (42% of the absolute temperature; +162 K with its sign), or 120 K (23%; +40 K) if their carbon can become graphite, against 85 K for guessing their median. Many of the published ones are only upper bounds, and one is disputed. On the old cases, which are no test of the changes, it grew the metal in 19 of the 24 that did (RPBE in 4, and rev-vdW-DF2 in 2 if every adsorbate crowds every other), and wrongly in 3 of the 11 that didn't. It was off by 78 K (16%; +58 K) in 18 lowest reported temperatures of growth, against 47 K for guessing, and by 267 K (50%; +255 K) in 8 of decomposition, or 126 K (24%; +37 K) with graphite, against 86 K. Temperatures outside 50 to 650 °C count as those ends, and without graphite 9 of the 15 precursors didn't decompose below 650 °C. Most of the processes that grew the metal burn the ligands of Ru, Rh or Ir, and none confirms the model's growth from a chloride, or of a silicide or an aluminide.", "Against the tabulated enthalpies of 26 whole reactions of 12 precursors (halides, carbonyls and RuO₄), for each molecule of precursor, the mean absolute error was 1.57 eV (47% of the mean size) in rev-vdW-DF2, 1.59 (47%) in r²SCAN+rVV10, 1.94 (57%) in optB88-vdW and 1.76 (52%) in RPBE. Every one was too far uphill in every method, so the methods' spread doesn't show this error. VASP repeated three of them in all but RPBE, and was a further 0.05 to 0.36 eV uphill (2% to 13% of the error). In rev-vdW-DF2, 93 differences between them of over 0.3 eV (5.1 on average) were 15% off, and 95% had the right sign. So rev-vdW-DF2 missed our pass mark (0.5 eV and 15%). For 3 that burn two precursors' ligands, the mean absolute error was 5.53 eV (8.9% of the mean size) in rev-vdW-DF2, 4.46 (7.1%) in r²SCAN+rVV10, 5.67 (9.1%) in optB88-vdW and 4.88 (7.8%) in RPBE. So rev-vdW-DF2 missed our pass mark (the same).", "Against 15 barriers of small molecules on Ru, Rh, Ir and NiAl, derived from measurements (three are those of functionals that match molecular beams, one of them RPBE), the mean absolute error was 0.41 eV (46% of the mean size) in rev-vdW-DF2, 0.50 (55%) in r²SCAN+rVV10, 0.35 (39%) in optB88-vdW and 0.16 (18%) in RPBE. On average rev-vdW-DF2 put the 7 from the gas 0.56 eV (77%) too low, the 5 splittings on the surface 0.29 eV (31%) too low and the 3 recombinations 0.28 eV (22%) too high. In rev-vdW-DF2, 29 differences between them of over 0.2 eV (0.87 on average) were 58% off, and 86% had the right sign. So rev-vdW-DF2 missed our pass mark (0.2 eV and 25%, with differences under 50% off and 85% right in sign). RPBE met it. Trends between faces are barely tested. No measured case had a halogen, a precursor or a large ligand, or was on Mo or a silicide.", "Against 9 binding energies of H, O and small molecules on Ru, Rh and Ir, derived from measurements, the mean absolute error was 0.33 eV (29% of the mean size) in rev-vdW-DF2, 0.49 (43%) in r²SCAN+rVV10, 0.33 (29%) in optB88-vdW and 0.29 (25%) in RPBE. In rev-vdW-DF2, all of them were too strong. RPBE's error is mostly that of NH₃ and two alkanes, which it binds too weakly or not at all. In rev-vdW-DF2, 7 differences between them of over 0.2 eV (0.61 on average) were 25% off, and 100% had the right sign. So rev-vdW-DF2 missed our pass mark (0.2 eV and 25%, with differences under 50% off and 85% right in sign). Trends between faces are barely tested. No measured case had a halogen, a precursor or a large ligand, or was on Mo or a compound."], "this_network": {"fragments": 116, "steps": {"with a saddle": 212, "with no saddle on their lowest proposed path": 3, "with an estimated top": 6}, "layers": 12}, "how_steps_are_given": "Each functional's list is the reaction energy and the barrier (electronic, in eV), and log10 of the rate constant per second at 200, 300 and 400 °C. All are for the bare face, and count from reactants that lie apart, so crowding changes them. A rate is the constant times each reactant's coverage, and a landing's is for one site at its dose's pressure. The bonds and the prefactor are rev-vdW-DF2's, and the prefactor goes with the electronic barrier at 300 °C. The lists of fastest steps rank only scissions, chosen transfers and desorption, and not additions or most other reverse steps, which may be faster.", "cycle": {"simulation": "rev-vdW-DF2's at 300 °C", "outcome": "self-limited growth", "its last cycle's balance for each Ru atom, to two figures, without traces but with side reactions, which an endless supply of gas can make huge": "Ru(CH2CHCH2)2(cod)(g) + 150 CH3OH(g) + 20 O2(g) → Ru(s) + 26 CO2(g) + 140 CO(g) + 320 H2(g) + 0.41 H2O(g)", "route": "One closed route along that cycle's net flows, for one unit of Ru. Others run beside it, so its net reaction needn't be the balance. On balance this route takes up no CH3OH.", "net": {"reaction": "Ru(CH2CHCH2)2(cod)(g) + 14 O2(g) → Ru(s) + 14 CO2(g) + 11 H2(g)", "electronic energy, and free energy at 200, 300 and 400 °C with each gas at 1 bar, in eV": {"rev-vdW-DF2": [-54.74, -62.2, -63.41, -64.66], "r²SCAN+rVV10": [-53.25, -60.71, -61.92, -63.17], "optB88-vdW": [-55.07, -62.53, -63.74, -64.99], "RPBE": [-54.96, -62.43, -63.63, -64.88]}, "agreement": "The functionals agree on the sign at 300 °C, where they differ by up to 1.82 eV, or 3% of its mean size.", "by_other_methods": {"about": "Enthalpy at 298 K, partly from measurement. The gases and the solid's free atoms are in each method, in Gaussians, with rev-vdW-DF2's vibrations. The atoms condense by their elements' measured enthalpies of sublimation (CRC Handbook, 2000), and a compound forms from its elements in rev-vdW-DF2. It has no spin–orbit coupling, whose lowering of a heavy atom would put deposition further downhill. No rate or simulation uses it. Against the tabulated enthalpies of 12 reductions of gaseous halides and oxides by H₂, the mean absolute error was 0.46 eV (20% of the mean size) in ωB97M-V, 0.55 (23%) in ωB97M(2) and 0.35 (15%) in CCSD(T). So ωB97M-V missed our pass mark (0.5 eV and 15%). On the 26 reactions by which the slabs' methods were checked, the mean absolute error was 0.72 eV (21% of the mean size) in ωB97M-V, 0.85 (25%) in ωB97M(2) and 0.32 (9.4%) in CCSD(T). On the 3 that burn ligands, the mean absolute error was 1.68 eV (2.7% of the mean size) in ωB97M-V, 1.68 (2.7%) in ωB97M(2) and 0.32 (2.1%) in CCSD(T) (on the 1 that gave a value). No scored case had Rh or Ir.", "enthalpy_at_25_°C_eV": {"CCSD(T)": -58.71, "ωB97M-V": -58.1, "ωB97M(2)": -57.8}}}, "doses": [{"dose": "Ru(CH2CHCH2)2(cod)", "sum": "Ru(CH2CHCH2)2(cod)(g) → Ru(s) + 7/2 CCHCHC* + 15/2 H2(g)", "steps": [{"step": "Ru(CH2CHCH2)2(cod)(g) → Ru(CH2CHCH2)2(cod)*", "rev-vdW-DF2": [-1.47, 0.0, 3.7, 3.6, 3.6], "r²SCAN+rVV10": [-1.88, 0.0, 3.7, 3.6, 3.6], "optB88-vdW": [-1.45, 0.0, 3.7, 3.6, 3.6], "RPBE": [0.48, 0.48, -5.5, -4.6, -4.0]}, {"step": "Ru(CH2CHCH2)2(cod)* → Ru(CH2CHCH2)(CH2CCH2)(cod)* + H*", "times": "1/2", "rev-vdW-DF2": [-2.12, 0.35, 11.9, 12.1, 12.3], "r²SCAN+rVV10": [-2.43, 0.32, 12.2, 12.4, 12.5], "optB88-vdW": [-1.65, 0.52, 10.1, 10.6, 11.0], "RPBE": [-0.76, 1.12, 3.8, 5.4, 6.5], "bonds_at_the_saddle": "C–H 1.38 Å", "log10_prefactor": 15.2}, {"step": "Ru(CH2CHCH2)2(cod)* → Ru(CH2CHCH2)(CH2CHCH)(cod)* + H*", "times": "1/2", "rev-vdW-DF2": [-2.58, 0.21, 11.8, 12.0, 12.2], "r²SCAN+rVV10": [-2.92, 0.23, 11.6, 11.8, 12.0], "optB88-vdW": [-2.2, 0.25, 11.3, 11.6, 11.8], "RPBE": [-1.27, 0.24, 11.5, 11.7, 11.9], "bonds_at_the_saddle": "C–H 1.54 Å", "log10_prefactor": 13.8}, {"step": "Ru(CH2CHCH2)(CH2CCH2)(cod)* → Ru(CH2CHCH2)(cod)* + CH2CCH2*", "times": "1/2", "rev-vdW-DF2": [-0.38, 0.45, 7.4, 8.4, 9.1], "r²SCAN+rVV10": [-0.39, 0.52, 6.7, 7.8, 8.6], "optB88-vdW": [-0.46, 0.32, 8.9, 9.6, 10.1], "RPBE": [-0.69, 0.3, 9.0, 9.7, 10.2], "bonds_at_the_saddle": "Ru–C 3.10 Å", "log10_prefactor": 12.4}, {"step": "Ru(CH2CHCH2)(CH2CHCH)(cod)* → Ru(CH2CHCH2)(cod)* + CH2CHCH*", "times": "1/2", "rev-vdW-DF2": [-0.14, 0.71, 6.0, 7.4, 8.3], "r²SCAN+rVV10": [-0.21, 0.73, 5.7, 7.2, 8.2], "optB88-vdW": [-0.05, 0.67, 6.4, 7.7, 8.6], "RPBE": [-0.31, 0.48, 8.5, 9.4, 10.1], "bonds_at_the_saddle": "Ru–C 2.96 Å", "log10_prefactor": 13.6}, {"step": "Ru(CH2CHCH2)(cod)* → Ru(cod)* + CH2CHCH2*", "rev-vdW-DF2": [-0.22, 0.23, 11.2, 11.7, 12.0], "r²SCAN+rVV10": [-0.25, 0.27, 10.8, 11.3, 11.7], "optB88-vdW": [-0.23, 0.16, 12.0, 12.3, 12.5], "RPBE": [-0.41, 0.08, 12.8, 13.0, 13.1], "bonds_at_the_saddle": "Ru–C 3.07 Å", "log10_prefactor": 13.7}, {"step": "Ru(cod)* → Ru(cyclo[CCH2CH2CHCHCH2CH2CH])* + H*", "rev-vdW-DF2": [-0.49, 0.21, 11.7, 11.9, 12.0], "r²SCAN+rVV10": [-0.56, 0.21, 11.7, 11.9, 12.0], "optB88-vdW": [-0.36, 0.32, 10.6, 11.0, 11.2], "RPBE": [-0.09, 0.35, 10.3, 10.7, 11.0], "bonds_at_the_saddle": "C–H 1.53 Å", "log10_prefactor": 13.7}, {"step": "Ru(cyclo[CCH2CH2CHCHCH2CH2CH])* → Ru* + cyclo[CCH2CH2CHCHCH2CH2CH]*", "note": "Its top isn't a converged saddle, but is held where a learned potential's was.", "rev-vdW-DF2": [-0.08, 1.02, 2.7, 4.5, 5.8], "r²SCAN+rVV10": [-0.18, 1.01, 2.8, 4.5, 5.8], "optB88-vdW": [0.08, 1.02, 2.7, 4.5, 5.8], "RPBE": [0.38, 1.38, -1.1, 1.3, 3.1], "log10_prefactor": 13.4}, {"step": "cyclo[CCH2CH2CHCHCH2CH2CH]* → cyclo[CCCH2CH2CHCHCH2CH2]* + H*", "rev-vdW-DF2": [-0.56, 0.07, 13.0, 13.1, 13.1], "r²SCAN+rVV10": [-0.59, 0.08, 13.0, 13.1, 13.1], "optB88-vdW": [-0.55, 0.08, 13.0, 13.1, 13.1], "RPBE": [-0.55, 0.06, 13.0, 13.1, 13.1], "bonds_at_the_saddle": "C–H 1.49 Å", "log10_prefactor": 13.7}, {"step": "cyclo[CCCH2CH2CHCHCH2CH2]* → cyclo[CCCH2CH2CHCHCH2CH]* + H*", "rev-vdW-DF2": [-0.34, 0.29, 11.2, 11.5, 11.8], "r²SCAN+rVV10": [-0.36, 0.3, 11.1, 11.4, 11.7], "optB88-vdW": [-0.2, 0.44, 9.6, 10.2, 10.7], "RPBE": [-0.14, 0.49, 9.1, 9.8, 10.3], "bonds_at_the_saddle": "C–H 1.57 Å", "log10_prefactor": 14.1}, {"step": "cyclo[CCCH2CH2CHCHCH2CH]* → cyclo[CCCH2CH2CCHCH2CH]* + H*", "rev-vdW-DF2": [-0.15, 0.31, 11.0, 11.4, 11.7], "r²SCAN+rVV10": [-0.15, 0.32, 10.8, 11.3, 11.6], "optB88-vdW": [-0.11, 0.34, 10.6, 11.1, 11.4], "RPBE": [-0.08, 0.37, 10.3, 10.9, 11.2], "bonds_at_the_saddle": "C–H 1.64 Å", "log10_prefactor": 14.1}, {"step": "cyclo[CCCH2CH2CCHCH2CH]* → cyclo[CCCH2CH2CCCH2CH]* + H*", "rev-vdW-DF2": [-0.38, 0.26, 11.3, 11.7, 11.9], "r²SCAN+rVV10": [-0.47, 0.22, 11.8, 12.1, 12.3], "optB88-vdW": [-0.32, 0.32, 10.7, 11.2, 11.5], "RPBE": [-0.32, 0.32, 10.8, 11.2, 11.5], "bonds_at_the_saddle": "C–H 1.50 Å", "log10_prefactor": 14.0}, {"step": "cyclo[CCCH2CH2CCCH2CH]* → CCH2CH2CCCH2CHC*", "rev-vdW-DF2": [-0.95, 0.44, 8.4, 9.2, 9.7], "r²SCAN+rVV10": [-1.05, 0.43, 8.5, 9.3, 9.8], "optB88-vdW": [-0.97, 0.46, 8.2, 9.0, 9.6], "RPBE": [-1.09, 0.41, 8.7, 9.4, 9.9], "bonds_at_the_saddle": "C–C 1.92 Å", "log10_prefactor": 13.0}, {"step": "CCH2CH2CCCH2CHC* → CCH2CH2CCCHCHC* + H*", "rev-vdW-DF2": [-0.16, 0.68, 7.8, 8.8, 9.5], "r²SCAN+rVV10": [-0.22, 0.69, 7.8, 8.8, 9.5], "optB88-vdW": [-0.06, 0.84, 6.2, 7.4, 8.4], "RPBE": [-0.02, 0.82, 6.4, 7.6, 8.5], "bonds_at_the_saddle": "C–H 1.55 Å", "log10_prefactor": 14.8}, {"step": "CCH2CH2CCCHCHC* → CCHCH2CCCHCHC* + H*", "rev-vdW-DF2": [-0.14, 0.5, 8.7, 9.5, 10.0], "r²SCAN+rVV10": [-0.2, 0.46, 9.1, 9.8, 10.3], "optB88-vdW": [-0.07, 0.58, 7.8, 8.8, 9.4], "RPBE": [0.02, 0.67, 6.9, 8.0, 8.7], "bonds_at_the_saddle": "C–H 1.56 Å", "log10_prefactor": 13.9}, {"step": "CCHCH2CCCHCHC* → CCH2CHC* + CCHCHC*", "rev-vdW-DF2": [-0.5, 0.86, 4.6, 6.2, 7.2], "r²SCAN+rVV10": [-0.59, 0.9, 4.2, 5.8, 6.9], "optB88-vdW": [-0.45, 0.92, 4.1, 5.7, 6.8], "RPBE": [-0.54, 0.88, 4.4, 6.0, 7.0], "bonds_at_the_saddle": "C–C 1.90 Å", "log10_prefactor": 13.7}, {"step": "CCH2CHC* → CCHCHC* + H*", "rev-vdW-DF2": [-0.41, 0.36, 10.3, 10.8, 11.1], "r²SCAN+rVV10": [-0.47, 0.34, 10.6, 11.0, 11.3], "optB88-vdW": [-0.33, 0.46, 9.3, 9.9, 10.4], "RPBE": [-0.29, 0.48, 9.1, 9.8, 10.3], "bonds_at_the_saddle": "C–H 1.50 Å", "log10_prefactor": 14.0}, {"step": "CH2CHCH2* → CH2CHCH* + H*", "rev-vdW-DF2": [-0.32, 0.31, 10.7, 11.1, 11.4], "r²SCAN+rVV10": [-0.4, 0.27, 11.1, 11.4, 11.7], "optB88-vdW": [-0.25, 0.38, 10.0, 10.5, 10.9], "RPBE": [-0.26, 0.36, 10.2, 10.7, 11.0], "bonds_at_the_saddle": "C–H 1.56 Å", "log10_prefactor": 13.8}, {"step": "CH2CCH2* → CH2CCH* + H*", "times": "1/2", "rev-vdW-DF2": [-0.5, 0.41, 9.6, 10.2, 10.7], "r²SCAN+rVV10": [-0.56, 0.44, 9.4, 10.0, 10.5], "optB88-vdW": [-0.38, 0.46, 9.1, 9.8, 10.3], "RPBE": [-0.44, 0.44, 9.3, 10.0, 10.4], "bonds_at_the_saddle": "C–H 1.62 Å", "log10_prefactor": 13.8}, {"step": "CH2CHCH* → CH2CHC* + H*", "times": "3/2", "rev-vdW-DF2": [-0.35, 0.23, 11.4, 11.7, 11.9], "r²SCAN+rVV10": [-0.4, 0.23, 11.4, 11.7, 12.0], "optB88-vdW": [-0.33, 0.25, 11.2, 11.5, 11.8], "RPBE": [-0.34, 0.23, 11.4, 11.7, 11.9], "bonds_at_the_saddle": "C–H 1.57 Å", "log10_prefactor": 13.8}, {"step": "CH2CCH* → CH2C* + CH*", "times": "1/2", "rev-vdW-DF2": [-0.5, 0.78, 4.8, 6.2, 7.2], "r²SCAN+rVV10": [-0.6, 0.8, 4.5, 6.0, 7.0], "optB88-vdW": [-0.54, 0.76, 5.0, 6.4, 7.4], "RPBE": [-0.48, 0.77, 4.9, 6.3, 7.3], "bonds_at_the_saddle": "C–C 2.04 Å", "log10_prefactor": 13.1}, {"step": "CH2CHC* → CHCHC* + H*", "times": "3/2", "rev-vdW-DF2": [-0.23, 0.33, 10.7, 11.1, 11.4], "r²SCAN+rVV10": [-0.26, 0.33, 10.7, 11.1, 11.4], "optB88-vdW": [-0.18, 0.38, 10.1, 10.7, 11.0], "RPBE": [-0.17, 0.38, 10.1, 10.7, 11.1], "bonds_at_the_saddle": "C–H 1.59 Å", "log10_prefactor": 14.0}, {"step": "CH2C* → CHC* + H*", "times": "1/2", "rev-vdW-DF2": [-0.1, 0.81, 6.2, 7.5, 8.4], "r²SCAN+rVV10": [-0.18, 0.77, 6.6, 7.8, 8.7], "optB88-vdW": [0.03, 0.94, 4.8, 6.3, 7.4], "RPBE": [0.05, 0.93, 4.9, 6.4, 7.4], "bonds_at_the_saddle": "C–H 1.48 Å", "log10_prefactor": 14.6}, {"step": "Ru* → Ru(s)", "reaction_energy_eV": {"rev-vdW-DF2": -1.34, "r²SCAN+rVV10": -1.37, "optB88-vdW": -1.26, "RPBE": -1.24}}, {"step": "CHC* + H* → C2H2*", "times": "1/2", "rev-vdW-DF2": [0.07, 0.75, 5.4, 6.8, 7.8], "r²SCAN+rVV10": [0.15, 0.8, 4.9, 6.4, 7.5], "optB88-vdW": [0.02, 0.75, 5.4, 6.9, 7.8], "RPBE": [0.01, 0.74, 5.5, 6.9, 7.9], "bonds_at_the_saddle": "C–H 1.59 Å", "log10_prefactor": 13.4}, {"step": "C2H2* → 2 CH*", "times": "1/2", "rev-vdW-DF2": [-0.42, 0.8, 4.8, 6.2, 7.2], "r²SCAN+rVV10": [-0.53, 0.82, 4.5, 6.0, 7.0], "optB88-vdW": [-0.45, 0.78, 5.0, 6.3, 7.3], "RPBE": [-0.38, 0.79, 4.9, 6.3, 7.3], "bonds_at_the_saddle": "C–C 2.09 Å", "log10_prefactor": 13.2}, {"step": "CH* → C* + H*", "times": "3/2", "rev-vdW-DF2": [0.05, 0.84, 5.2, 6.6, 7.6], "r²SCAN+rVV10": [-0.04, 0.82, 5.4, 6.8, 7.8], "optB88-vdW": [0.11, 0.9, 4.6, 6.1, 7.2], "RPBE": [0.12, 0.9, 4.7, 6.2, 7.2], "bonds_at_the_saddle": "C–H 1.62 Å", "log10_prefactor": 14.1}, {"step": "CHCHC* + C* → CCHCHC*", "times": "3/2", "rev-vdW-DF2": [-0.28, 1.02, 2.0, 3.9, 5.3], "r²SCAN+rVV10": [-0.14, 1.16, 0.5, 2.7, 4.2], "optB88-vdW": [-0.3, 1.04, 1.8, 3.8, 5.1], "RPBE": [-0.34, 1.01, 2.1, 4.0, 5.4], "bonds_at_the_saddle": "C–C 2.00 Å", "log10_prefactor": 12.9}, {"step": "2 H* → H2*, with no saddle by assumption", "times": "15/2", "note": "Many starts of H2* fell apart as they relaxed on the learned potential PET-MAD, so the simulation lets it split and rejoin with no saddle, beside any path that has one. DFT didn't test that.", "reaction_energy_eV": {"rev-vdW-DF2": 0.71, "r²SCAN+rVV10": 0.77, "optB88-vdW": 0.67, "RPBE": 0.66}}, {"step": "H2* → H2(g)", "times": "15/2", "rev-vdW-DF2": [0.52, 0.52, 9.1, 9.9, 10.5], "r²SCAN+rVV10": [0.69, 0.69, 7.3, 8.5, 9.3], "optB88-vdW": [0.44, 0.44, 9.9, 10.6, 11.1], "RPBE": [0.28, 0.28, 11.6, 12.0, 12.3], "log10_prefactor": 14.5}]}, {"dose": "O2", "sum": "7/2 CCHCHC* + 14 O2(g) → 14 CO2(g) + 7/2 H2(g)", "steps": [{"step": "CCHCHC* → CHCHC* + C*", "times": "7/2", "rev-vdW-DF2": [0.28, 1.3, -0.4, 1.9, 3.6], "r²SCAN+rVV10": [0.14, 1.3, -0.4, 2.0, 3.6], "optB88-vdW": [0.3, 1.33, -0.7, 1.7, 3.4], "RPBE": [0.34, 1.35, -1.0, 1.5, 3.2], "bonds_at_the_saddle": "C–C 2.00 Å", "log10_prefactor": 13.4}, {"step": "CHCHC* → CCHC* + H*", "times": "7/2", "rev-vdW-DF2": [0.09, 0.65, 7.6, 8.6, 9.3], "r²SCAN+rVV10": [0.06, 0.66, 7.5, 8.5, 9.2], "optB88-vdW": [0.17, 0.73, 6.7, 7.9, 8.7], "RPBE": [0.14, 0.7, 7.0, 8.1, 8.9], "bonds_at_the_saddle": "C–H 1.67 Å", "log10_prefactor": 14.3}, {"step": "CCHC* → CHC* + C*", "times": "7/2", "rev-vdW-DF2": [-0.33, 0.91, 4.3, 5.9, 7.1], "r²SCAN+rVV10": [-0.47, 0.86, 4.7, 6.3, 7.4], "optB88-vdW": [-0.3, 0.95, 3.9, 5.6, 6.8], "RPBE": [-0.27, 0.96, 3.7, 5.5, 6.7], "bonds_at_the_saddle": "C–C 1.90 Å", "log10_prefactor": 13.9}, {"step": "O2(g) → O2*", "times": "14", "rev-vdW-DF2": [-1.0, 0.0, 5.2, 5.1, 5.1], "r²SCAN+rVV10": [-0.82, 0.0, 5.2, 5.1, 5.1], "optB88-vdW": [-1.02, 0.0, 5.2, 5.1, 5.1], "RPBE": [-0.36, 0.0, 5.2, 5.0, 4.7]}, {"step": "O2* → 2 O*, with no saddle by assumption", "times": "14", "note": "Many starts of O2* fell apart as they relaxed on the learned potential PET-MAD, so the simulation lets it split and rejoin with no saddle, beside any path that has one. DFT didn't test that.", "reaction_energy_eV": {"rev-vdW-DF2": -5.12, "r²SCAN+rVV10": -5.59, "optB88-vdW": -5.11, "RPBE": -4.73}}, {"step": "CHC* + O* → CHCO*", "times": "7/2", "rev-vdW-DF2": [0.84, 2.14, -9.6, -5.6, -2.8], "r²SCAN+rVV10": [0.98, 2.37, -12.0, -7.6, -4.5], "optB88-vdW": [0.85, 2.1, -9.2, -5.3, -2.5], "RPBE": [0.65, 2.05, -8.7, -4.9, -2.2], "bonds_at_the_saddle": "C–O 1.81 Å", "log10_prefactor": 13.2}, {"step": "CHCO* → CO* + CH*", "times": "7/2", "rev-vdW-DF2": [-0.89, 0.36, 10.0, 10.6, 11.1], "r²SCAN+rVV10": [-0.95, 0.43, 9.3, 10.1, 10.6], "optB88-vdW": [-0.99, 0.34, 10.2, 10.8, 11.3], "RPBE": [-1.11, 0.26, 11.1, 11.5, 11.9], "bonds_at_the_saddle": "C–C 1.74 Å", "log10_prefactor": 13.8}, {"step": "CH* → C* + H*", "times": "7/2", "values": "as above"}, {"step": "C* + O* → CO*", "times": "21/2", "rev-vdW-DF2": [0.25, 2.28, -10.4, -6.1, -3.2], "r²SCAN+rVV10": [0.44, 2.51, -12.7, -8.1, -4.8], "optB88-vdW": [0.18, 2.3, -10.6, -6.3, -3.3], "RPBE": [-0.21, 2.21, -9.6, -5.5, -2.6], "bonds_at_the_saddle": "C–O 1.77 Å", "log10_prefactor": 13.9}, {"step": "CO* + O* → CO2*", "times": "14", "rev-vdW-DF2": [1.39, 1.67, -4.9, -1.8, 0.4], "r²SCAN+rVV10": [1.45, 1.85, -6.7, -3.3, -0.9], "optB88-vdW": [1.46, 1.68, -5.0, -1.9, 0.3], "RPBE": [1.5, 1.68, -4.9, -1.8, 0.3], "bonds_at_the_saddle": "O–C 1.69 Å", "log10_prefactor": 12.9}, {"step": "CO2* → CO2(g)", "times": "14", "rev-vdW-DF2": [0.5, 0.5, 10.9, 11.8, 12.4], "r²SCAN+rVV10": [0.74, 0.74, 8.3, 9.7, 10.6], "optB88-vdW": [0.45, 0.45, 11.4, 12.2, 12.8], "RPBE": [-0.37, 0.0, 13.0, 13.1, 13.1], "log10_prefactor": 16.2}, {"step": "2 H* → H2*, with no saddle by assumption", "times": "7/2", "values": "as above"}, {"step": "H2* → H2(g)", "times": "7/2", "values": "as above"}]}]}, "competing_reactions": {"fastest_steps_of_each_reactant_and_ligand": {"Ru(CH2CHCH2)2(cod)*": [{"step": "Ru(CH2CHCH2)2(cod)* → Ru(CH2CHCH2)(CH2CCH2)(cod)* + H*", "values": "as above"}, {"step": "Ru(CH2CHCH2)2(cod)* → Ru(CH2CHCH2)(CH2CHCH)(cod)* + H*", "values": "as above"}, {"step": "Ru(CH2CHCH2)2(cod)* → Ru(CH2CHCH2)(cod)* + CH2CHCH2*", "note": "Its top isn't a converged saddle, but is held where a learned potential's was.", "rev-vdW-DF2": [-2.39, 0.43, 9.5, 10.2, 10.7], "r²SCAN+rVV10": [-2.73, 0.46, 9.3, 10.0, 10.5], "optB88-vdW": [-2.0, 0.44, 9.5, 10.2, 10.7], "RPBE": [-1.31, 0.44, 9.5, 10.2, 10.7], "log10_prefactor": 14.0}, {"step": "Ru(CH2CHCH2)2(cod)* → Ru(CH2CHCH2)2(cod)(g)", "rev-vdW-DF2": [1.47, 1.47, 1.4, 4.2, 6.1], "r²SCAN+rVV10": [1.88, 1.88, -3.0, 0.6, 3.0], "optB88-vdW": [1.45, 1.45, 1.6, 4.3, 6.2], "RPBE": [-0.48, 0.0, 13.0, 13.1, 13.1], "log10_prefactor": 17.1}], "O2*": [{"step": "O2* → 2 O*", "note": "Its lowest proposed path had no saddle. Any further barrier is the height of a pose on that path over the lowest one.", "rev-vdW-DF2": [-5.12, 0.0, 13.0, 13.1, 13.1], "r²SCAN+rVV10": [-5.59, 0.0, 13.0, 13.1, 13.1], "optB88-vdW": [-5.11, 0.0, 13.0, 13.1, 13.1], "RPBE": [-4.73, 0.0, 13.0, 13.1, 13.1], "log10_prefactor": 13.1}, {"step": "O2* → O2(g)", "rev-vdW-DF2": [1.0, 1.0, 5.8, 7.5, 8.7], "r²SCAN+rVV10": [0.82, 0.82, 7.7, 9.1, 10.1], "optB88-vdW": [1.02, 1.02, 5.5, 7.3, 8.5], "RPBE": [0.36, 0.36, 12.6, 13.1, 13.1], "log10_prefactor": 16.3}], "CH3OH*": [{"step": "CH3OH* → CH3OH(g)", "rev-vdW-DF2": [0.76, 0.76, 8.6, 9.8, 10.7], "r²SCAN+rVV10": [0.92, 0.92, 6.9, 8.5, 9.5], "optB88-vdW": [0.78, 0.78, 8.4, 9.6, 10.5], "RPBE": [0.12, 0.12, 13.0, 13.1, 13.1], "log10_prefactor": 16.5}, {"step": "CH3OH* → CH3O* + H*", "rev-vdW-DF2": [-0.69, 0.74, 7.1, 8.1, 8.8], "r²SCAN+rVV10": [-0.77, 0.8, 6.4, 7.5, 8.3], "optB88-vdW": [-0.65, 0.78, 6.6, 7.7, 8.5], "RPBE": [-0.46, 0.84, 6.0, 7.2, 8.0], "bonds_at_the_saddle": "O–H 1.43 Å", "log10_prefactor": 14.6}, {"step": "CH3OH* → CH2OH* + H*", "rev-vdW-DF2": [-0.25, 0.66, 6.6, 7.5, 8.2], "r²SCAN+rVV10": [-0.35, 0.64, 6.7, 7.6, 8.3], "optB88-vdW": [-0.1, 0.77, 5.3, 6.5, 7.3], "RPBE": [0.07, 0.88, 4.2, 5.5, 6.5], "bonds_at_the_saddle": "C–H 1.50 Å", "log10_prefactor": 13.3}], "CH2CHCH2*": [{"step": "CH2CHCH2* → CH2CHCH* + H*", "values": "as above"}, {"step": "CH2CHCH2* → CH2CCH2* + H*", "rev-vdW-DF2": [-0.11, 0.4, 9.6, 10.3, 10.7], "r²SCAN+rVV10": [-0.1, 0.45, 9.2, 9.9, 10.4], "optB88-vdW": [-0.12, 0.36, 10.1, 10.7, 11.1], "RPBE": [-0.14, 0.32, 10.5, 11.0, 11.3], "bonds_at_the_saddle": "C–H 1.62 Å", "log10_prefactor": 13.8}, {"step": "CH2CHCH2* + O* → CH2CHCH* + OH*", "rev-vdW-DF2": [0.41, 1.46, -1.2, 1.3, 3.1], "r²SCAN+rVV10": [0.41, 1.53, -2.0, 0.7, 2.5], "optB88-vdW": [0.45, 1.53, -1.9, 0.7, 2.6], "RPBE": [0.4, 1.48, -1.5, 1.1, 2.9], "bonds_at_the_saddle": "C–H 1.48 Å, H–O 1.28 Å", "log10_prefactor": 14.1}], "cod*": [{"step": "cod* → cyclo[CCH2CH2CHCHCH2CH2CH]* + H*", "rev-vdW-DF2": [-0.43, 0.15, 12.5, 12.6, 12.7], "r²SCAN+rVV10": [-0.47, 0.15, 12.5, 12.6, 12.7], "optB88-vdW": [-0.38, 0.2, 12.0, 12.2, 12.4], "RPBE": [-0.34, 0.22, 11.8, 12.0, 12.2], "bonds_at_the_saddle": "C–H 1.54 Å", "log10_prefactor": 14.0}, {"step": "cod* + O* → cyclo[CCH2CH2CHCHCH2CH2CH]* + OH*", "rev-vdW-DF2": [0.3, 1.26, 1.0, 3.1, 4.7], "r²SCAN+rVV10": [0.33, 1.35, -0.1, 2.3, 4.0], "optB88-vdW": [0.32, 1.28, 0.7, 2.9, 4.5], "RPBE": [0.33, 1.28, 0.7, 2.9, 4.5], "bonds_at_the_saddle": "C–H 1.47 Å, H–O 1.27 Å", "log10_prefactor": 14.2}, {"step": "cod* → cod(g)", "rev-vdW-DF2": [2.36, 2.36, -7.3, -2.7, 0.5], "r²SCAN+rVV10": [2.85, 2.85, -12.5, -7.0, -3.1], "optB88-vdW": [2.04, 2.04, -3.9, 0.2, 3.0], "RPBE": [0.11, 0.11, 13.0, 13.1, 13.1], "log10_prefactor": 18.1}]}, "the_precursor_alone": {"about": "One dose and purge of the precursor on the clean face at 400 °C, in rev-vdW-DF2's simulation.", "gases_given_off_less_taken_up_per_nm2": {"H2(g)": 9.4, "Ru(CH2CHCH2)2(cod)(g)": -1.2}, "left_on_each_nm2": {"CCHCHC*": 4.4}, "one_of_its_routes": "Ru(CH2CHCH2)2(cod)(g) → Ru(s) + 7/2 CCHCHC* + 15/2 H2(g)", "steps": [{"step": "Ru(CH2CHCH2)2(cod)(g) → Ru(CH2CHCH2)2(cod)*", "values": "as above"}, {"step": "Ru(CH2CHCH2)2(cod)* → Ru(CH2CHCH2)(CH2CCH2)(cod)* + H*", "times": "1/2", "values": "as above"}, {"step": "Ru(CH2CHCH2)2(cod)* → Ru(CH2CHCH2)(CH2CHCH)(cod)* + H*", "times": "1/2", "values": "as above"}, {"step": "Ru(CH2CHCH2)(CH2CCH2)(cod)* → Ru(CH2CHCH2)(cod)* + CH2CCH2*", "times": "1/2", "values": "as above"}, {"step": "Ru(CH2CHCH2)(CH2CHCH)(cod)* → Ru(CH2CHCH2)(cod)* + CH2CHCH*", "times": "1/2", "values": "as above"}, {"step": "Ru(CH2CHCH2)(cod)* → Ru(cod)* + CH2CHCH2*", "values": "as above"}, {"step": "Ru(cod)* → Ru(cyclo[CCH2CH2CHCHCH2CH2CH])* + H*", "values": "as above"}, {"step": "Ru(cyclo[CCH2CH2CHCHCH2CH2CH])* → Ru* + cyclo[CCH2CH2CHCHCH2CH2CH]*", "values": "as above"}, {"step": "cyclo[CCH2CH2CHCHCH2CH2CH]* → cyclo[CCCH2CH2CHCHCH2CH2]* + H*", "values": "as above"}, {"step": "cyclo[CCCH2CH2CHCHCH2CH2]* → cyclo[CCCH2CH2CHCHCH2CH]* + H*", "values": "as above"}, {"step": "cyclo[CCCH2CH2CHCHCH2CH]* → cyclo[CCCH2CH2CCHCH2CH]* + H*", "values": "as above"}, {"step": "cyclo[CCCH2CH2CCHCH2CH]* → cyclo[CCCH2CH2CCCH2CH]* + H*", "values": "as above"}, {"step": "cyclo[CCCH2CH2CCCH2CH]* → CCH2CH2CCCH2CHC*", "values": "as above"}, {"step": "CCH2CH2CCCH2CHC* → CCH2CH2CCCHCHC* + H*", "values": "as above"}, {"step": "CCH2CH2CCCHCHC* → CCHCH2CCCHCHC* + H*", "values": "as above"}, {"step": "CCHCH2CCCHCHC* → CCH2CHC* + CCHCHC*", "values": "as above"}, {"step": "CCH2CHC* → CCHCHC* + H*", "values": "as above"}, {"step": "CH2CHCH2* → CH2CHCH* + H*", "values": "as above"}, {"step": "CH2CCH2* → CH2CCH* + H*", "times": "1/2", "values": "as above"}, {"step": "CH2CHCH* → CH2CHC* + H*", "times": "3/2", "values": "as above"}, {"step": "CH2CCH* → CH2C* + CH*", "times": "1/2", "values": "as above"}, {"step": "CH2CHC* → CHCHC* + H*", "times": "3/2", "values": "as above"}, {"step": "CH2C* → CHC* + H*", "times": "1/2", "values": "as above"}, {"step": "CHC* → CH* + C*", "times": "1/2", "rev-vdW-DF2": [-0.3, 1.04, 2.1, 3.9, 5.3], "r²SCAN+rVV10": [-0.41, 1.07, 1.8, 3.7, 5.1], "optB88-vdW": [-0.32, 1.03, 2.2, 4.0, 5.4], "RPBE": [-0.26, 1.05, 2.0, 3.9, 5.2], "bonds_at_the_saddle": "C–C 2.12 Å", "log10_prefactor": 13.1}, {"step": "CH* → C* + H*", "values": "as above"}, {"step": "CHCHC* + C* → CCHCHC*", "times": "3/2", "values": "as above"}, {"step": "2 H* → H2*, with no saddle by assumption", "times": "15/2", "values": "as above"}, {"step": "H2* → H2(g)", "times": "15/2", "values": "as above"}, {"step": "Ru* → Ru(s)", "values": "as above"}]}, "by_thermodynamics": {"about": "Each reactant's most favourable overall reaction by itself or with the film, whatever its rate, among the calculated solids and this network's gases, by rev-vdW-DF2's free energy at 300 °C.", "Ru(CH2CHCH2)2(cod)": {"reaction": "Ru(CH2CHCH2)2(cod)(g) → Ru(s) + 17/2 C(s) + 11/2 CH4(g)", "electronic energy, and free energy at 200, 300 and 400 °C with each gas at 1 bar, in eV": {"rev-vdW-DF2": [-6.22, -9.61, -10.24, -10.86], "r²SCAN+rVV10": [-6.38, -9.77, -10.4, -11.01], "optB88-vdW": [-6.31, -9.7, -10.33, -10.94], "RPBE": [-6.24, -9.63, -10.26, -10.87]}, "agreement": "The functionals agree on the sign at 300 °C, where they differ by up to 0.16 eV, or 2% of its mean size."}, "O2": {"reaction": "Ru(s) + O2(g) → RuO2(s)", "electronic energy, and free energy at 200, 300 and 400 °C with each gas at 1 bar, in eV": {"rev-vdW-DF2": [-3.52, -2.56, -2.37, -2.18], "r²SCAN+rVV10": [-3.73, -2.77, -2.58, -2.4], "optB88-vdW": [-3.79, -2.83, -2.64, -2.45], "RPBE": [-2.5, -1.54, -1.35, -1.16]}, "agreement": "The functionals agree on the sign at 300 °C, where they differ by up to 1.29 eV, or 58% of its mean size."}, "CH3OH": {"reaction": "CH3OH(g) → 1/4 CO2(g) + 3/4 CH4(g) + 1/2 H2O(g)", "electronic energy, and free energy at 200, 300 and 400 °C with each gas at 1 bar, in eV": {"rev-vdW-DF2": [-0.68, -0.99, -1.04, -1.09], "r²SCAN+rVV10": [-0.7, -1.01, -1.06, -1.11], "optB88-vdW": [-0.68, -0.99, -1.04, -1.1], "RPBE": [-0.78, -1.09, -1.15, -1.2]}, "agreement": "The functionals agree on the sign at 300 °C, where they differ by up to 0.11 eV, or 10% of its mean size."}}, "decomposition_in_the_gas": {"method": "Single points in Gaussian bases in our DFT code, on PBE0-D3(BJ) structures, for the single steps that a search with the learned potential OrbMol-v2 found likeliest. Saddles have transition-state theory's rates, and bonds that break without one a ceiling, from rejoining at every collision. The rates are for 10 Pa of the vapour in 100 Pa of N2, and are forward ones alone, so less is lost where the products rejoin. Surfaces, chains and routes of several steps aren't counted, and can be far faster. Against 5 measured rates of silanes' and aluminium alkyls' eliminations at high pressure, the rates were off by a mean factor of 18.1 in ωB97M-V, 19.8 in PBE0-D3(BJ) and 86.0 in r²SCAN-D4. As free-energy barriers, in ωB97M-V, 8 differences between them of over 0.2 eV (0.68 on average) were 29% off, and 100% had the right sign. So ωB97M-V missed our pass mark (tenfold, with differences under 50% off and 85% right in sign). No transition metal's rate was checked, nor the slowing at low pressure. These rates aren't in the simulation.", "Ru(CH2CHCH2)2(cod)": {"fastest_at_400_°C": "Ru(CH2CHCH2)2(cod) → Ru(CH2CHCH2)2 + cod", "doubts": ["A cyclic diene can pass its hydrogens to the metal and on to another ligand, or lose them as H2, in several steps, which the total lacks.", "Some of these results are doubtful; see the notes after them."], "log10 of a ceiling on the calculated channels' forward rate per second at 200, 300 and 400 °C": {"ωB97M-V": [-3.5, 0.9, 3.9], "PBE0-D3(BJ)": [-3.3, 1.1, 4.2], "r²SCAN-D4": [-2.5, 1.7, 4.6], "ωB97M(2)": [-7.9, -2.9, 0.6], "CCSD(T)": [-6.0, -1.3, 2.0]}, "notes_on_the_results": {"doubts": ["ωB97M-V's energy of Ru(CH2CHCH2)2(cod) → Ru(CH2CHCH2)2 + cod is 29 kJ/mol below CCSD(T)'s 273 (both electronic), so the main value is unsure.", "The energy of Ru(CH2CHCH2)2(cod) → Ru(CH2CHCH2)2 + cod by ωB97M(2) lies 37 kJ/mol outside the other functionals' 244 to 254 (all electronic). Either side may be wrong."]}}, "O2": {"fastest_at_400_°C": "O2 → 2 O", "log10 of a ceiling on the calculated channels' forward rate per second at 200, 300 and 400 °C": {"ωB97M-V": [-48.3, -38.7, -32.0], "PBE0-D3(BJ)": [-49.1, -39.4, -32.5], "r²SCAN-D4": [-51.4, -41.2, -34.1], "ωB97M(2)": [-47.9, -38.4, -31.7], "CCSD(T)": [-45.8, -36.6, -30.2]}}, "CH3OH": {"fastest_at_400_°C": "CH3OH → CH3 + OH", "log10 of a ceiling on the calculated channels' forward rate per second at 200, 300 and 400 °C": {"ωB97M-V": [-27.2, -20.1, -15.0], "PBE0-D3(BJ)": [-26.3, -19.3, -14.4], "r²SCAN-D4": [-24.5, -17.9, -13.2], "ωB97M(2)": [-27.5, -20.3, -15.2], "CCSD(T)": [-26.8, -19.7, -14.8]}}}}, "simulated_growth": {"about": "Simulated every 25 °C. Growth is the metal's atoms a nm² in the last cycle, and counts from 0.15. It's unlimited, as in chemical vapour deposition, if it's over 30 or if a dose of the precursor by itself still deposits over a quarter as much after 200 to 1,900 s of it, on the shared steps, which lack any traps or routes that this cycle's add. That deposit may then still be changing, by tenfold or more. What one reactant deposits otherwise is named at about that share, and etching is a net loss of the metal. Such rates assume an endless supply of gas. Self-limited growth needn't be saturated, since the cycle may clear the residues that stop a reactant by itself. A window is where growth is self-limited, the metal's share of the deposit is within 9 at.% of the film's, the precursor doesn't go on depositing with its residues, and no foreign solid is named. One is named only if it's favoured at the end of every dose (in unlimited growth, of the precursor's), among the elements and the incomplete set of compounds, nearly all binary, that were calculated. The face also has to hold over one atom a nm² of each of its foreign elements, even if only in whole ligands, so a solid may be favoured within a window too. Of several, the one that gains most for each of its atoms is named, though another may be more stable. Where the cycles swing, and no solid passes that test in all of them, one that passes it in over half of them is named. All four functionals put every checked deposition from a halide, a carbonyl or RuO4 too far uphill, by about half of its enthalpy's mean size, so a lack of growth, or etching, may be false even where they agree.", "doubt": "The precursor's carbon has no sink in the model's main runs, so any that stays shuts the face, and limits the growth by assumption. A lack of deposition by the precursor alone, or a window's upper end, is therefore no sign that it's stable. In the other limit, if its carbon can also become graphite with no barrier, which may be too easy, the precursor alone first goes on depositing at 350 °C in rev-vdW-DF2. Only bare C atoms and chains become graphite, so any other fragments can jam the face, and delay that by over 100 K. RuO2 leaves as fast as its vapour pressure in the model allows at 500 °C in RPBE. That rate is an upper bound, and the pressure can be several powers of ten off, so any etching, onset or end of growth there is unsure. At 300 °C in optB88-vdW the cycles don't settle, but swing, and their mean is given. Such swings need the model's uniform layer, and may not be real. Up to 400 °C the film is etched as RuO4 in only some functionals (325 to 400 °C in RPBE), so that may be their error. Whether rev-vdW-DF2 has a window rests on which adsorbates are assumed to crowd each other.", "rev-vdW-DF2": {"outcomes": {"50 to 175 °C": "no growth of Ru, with solid RuO2 favoured", "200 to 650 °C": "self-limited growth"}, "°C": [100, 150, 200, 250, 300, 350, 400], "Ru in a cycle": [0, 0, 0.21, 1.2, 1.2, 0.88, 0.78], "Ru from the precursor alone, with no sink for its carbon": [0, 0, 0, 0, 0, 0, 0], "Ru from the precursor alone, if its residues can form solids, and its carbon graphite, with no barrier": [0.02, 0, 0, 0, 0, 2.2, 2.2], "C left in broken ligands by its first dose": [15, 17, 17, 18, 18, 18, 18], "at_175_°C_where_the_cycles_give_no_growth": {"left_on_each_nm2": {"O*": 16, "CCHCHC*": 4.4}}}, "r²SCAN+rVV10": {"outcomes": {"50 to 175 °C": "no growth of Ru, with solid RuO2 favoured", "200 °C": "no growth of Ru", "225 to 650 °C": "self-limited growth"}, "°C": [100, 150, 200, 250, 300, 350, 400], "Ru in a cycle": [0, 0, 0.12, 1.2, 1.2, 1.1, 0.68], "Ru from the precursor alone, with no sink for its carbon": [0, 0, 0, 0, 0, 0, 0], "Ru from the precursor alone, if its residues can form solids, and its carbon graphite, with no barrier": [0.0094, 0, 0, 0, 0, 0, 2.2], "C left in broken ligands by its first dose": [15, 17, 17, 17, 18, 18, 18], "at_200_°C_where_the_cycles_give_no_growth": {"left_on_each_nm2": {"O*": 11, "CCHCHC*": 3.8, "H*": 1.2, "CO*": 0.81}, "most_limiting_step": "CCHCHC* → CHCHC* + C*, in the dose and purge of O2. Its barrier on the bare face is 1.30 eV. Made ten times faster both ways, it raises the growth a few cycles later from 0.12 to 1, the most of 45 tried that pile up no residue. Over the last 20 of 200 more cycles the mean growth is 1 with that haste, and 0.12 without."}}, "optB88-vdW": {"outcomes": {"50 to 175 °C": "no growth of Ru, with solid RuO2 favoured", "200 to 225 °C": "self-limited growth", "250 to 275 °C": "no growth of Ru, with solid RuO2 favoured", "300 to 650 °C": "self-limited growth"}, "°C": [100, 150, 200, 250, 300, 350, 400], "Ru in a cycle": [0, 0, 0.3, 0, 0.69, 0.92, 0.82], "Ru from the precursor alone, with no sink for its carbon": [0, 0, 0, 0, 0, 0, 0], "Ru from the precursor alone, if its residues can form solids, and its carbon graphite, with no barrier": [0, 0, 0, 0, 0, 2.2, 2.3], "where_the_layer_swings_from_cycle_to_cycle_so_that_the_last_ones'_mean_is_given": "300 °C", "C left in broken ligands by its first dose": [16, 17, 17, 18, 18, 18, 18], "at_175_°C_where_the_cycles_give_no_growth": {"left_on_each_nm2": {"O*": 16, "CCHCHC*": 4.3}}}, "RPBE": {"outcomes": {"50 to 300 °C": "no growth of Ru, with solid RuO2 favoured", "325 to 650 °C": "etching"}, "°C": [100, 150, 200, 250, 300, 350, 400], "Ru in a cycle": [0, 0, 0, 0, -0.024, -1.0, -1.1], "Ru from the precursor alone, with no sink for its carbon": [0, 0, 0, 0, 0, 0, 0], "Ru from the precursor alone, if its residues can form solids, and its carbon graphite, with no barrier": [0, 0, 0, 0, 0, 0, 0], "C left in broken ligands by its first dose": [0, 0, 0, 0, 0, 0, 0], "at_300_°C_where_the_cycles_give_no_growth": {"left_on_each_nm2": {"O*": 14}}}, "rev-vdW-DF2, if every adsorbate crowds every other": {"50 to 150 °C": "no growth of Ru, with solid RuO2 favoured", "175 to 475 °C": "no growth of Ru, with solid C favoured", "500 to 650 °C": "self-limited growth, with solid C favoured"}}, "one_simulated_cycle": {"about": "Cycle 3 of rev-vdW-DF2's simulation at 300 °C, on each nm². Only the largest amounts are given.", "doses": [{"dose": "Ru(CH2CHCH2)2(cod)", "gases_given_off_less_taken_up": {"H2(g)": 8.4, "CO(g)": 1.6, "Ru(CH2CHCH2)2(cod)(g)": -1.2}, "left_after_its_purge": {"CCHCHC*": 4.3, "O*": 3.8, "CCHCHCC*": 0.061}}, {"dose": "O2", "gases_given_off_less_taken_up": {"O2(g)": -24, "CO2(g)": 18, "H2(g)": 3.9, "H2O(g)": 0.43}, "left_after_its_purge": {"O*": 16}}, {"dose": "CH3OH", "gases_given_off_less_taken_up": {"H2(g)": 360, "CH3OH(g)": -180, "CO(g)": 160, "CO2(g)": 13, "H2O(g)": 0.038, "HCHO(g)": 0.0099}, "left_after_its_purge": {"O*": 3.8, "CO*": 1.6, "C*": 1.3}}]}, "simulated_window_up_to_400_°C": {"rev-vdW-DF2": "200 to 400 °C", "r²SCAN+rVV10": "225 to 400 °C", "optB88-vdW": "200 to 225 and 300 to 400 °C", "RPBE": "none", "agreement": "The functionals disagree on whether there is one.", "rev-vdW-DF2, if every adsorbate crowds every other": "none", "what the precursor's own deposition leaves of each window if its carbon can also become graphite with no barrier": {"rev-vdW-DF2": "200 to 325 °C", "r²SCAN+rVV10": "225 to 350 °C", "optB88-vdW": "200 to 225 and 300 °C"}, "caveat": "Within rev-vdW-DF2's window, a long dose of the precursor by itself favours solid C. It might go on decomposing on that solid, which the model can't show, so a real window may end far lower.", "solids_within_a_cycle": "At 300 °C rev-vdW-DF2 favours solid C after Ru(CH2CHCH2)2(cod), by 0.77 eV an atom; and RuO2 after O2, by 0.68 eV an atom; and C after CH3OH, by 0.32 eV an atom. The model keeps such atoms on top, for another dose to remove, so a real film may be less pure, or that solid."}}